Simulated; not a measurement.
{"formula": "Al6C3N2", "space_group": "R-3m", "property": "band gap", "method": {"name": "HSE06, without phonons or spin–orbit coupling, but for the values that name the coupling", "program": "dft"}, "notes": ["The change that spin–orbit coupling makes to the gap is from HSE06 made self-consistent with it.", "Coordinates of k are in the reciprocal axes of the conventional cell."], "caution": "The crystal's structure or ground state is in some doubt; see the notes after the results.", "values": {"band_gap_eV": 0.4, "gap_type": "indirect", "valence_top_at": "Γ", "conduction_bottom_at": "zone-boundary point k = (0.5, 0, 0.5)", "least_direct_gap_eV": 1.27, "least_direct_gap_at": "zone-boundary point k = (0.5, 0, 0.5)", "band_gap_with_spin_orbit_eV": 0.39, "least_direct_gap_with_spin_orbit_eV": 1.27}, "structure": {"cell": {"a": 3.256, "c": 40.255}, "sites": [["Al", "6c", 0, 0, 0.0873], ["Al", "6c", 0, 0, 0.1893], ["Al", "6c", 0, 0, 0.3087], ["C", "3a", 0, 0, 0], ["C", "6c", 0, 0, 0.1349], ["N", "6c", 0, 0, 0.2637]], "relaxed_in": "r²SCAN", "starting_structure": "a measured one from the Crystallography Open Database"}, "ground_state": {"method": "r²SCAN", "program": "dft", "energy_above_hull_meV_per_atom": 101, "band_gap_eV": 0.0, "magnetic_order": "none"}, "notes_on_the_results": {"notes": ["The remaining notes are on the crystal's structure and ground state.", "The ground state's bands, in r²SCAN, touch or overlap only slightly, and that functional can close a real gap."], "on_the_method": {"known_error": "In our tests on 27 semiconductors to which it gave under 1 eV, HSE06 missed the measured gap by 0.2 eV on average."}}, "run_times": {"this_property": ["HSE06 single point (11 atoms, 128 k-points): 16 s on 16 vCPUs (Intel Xeon).", "r²SCAN+SOC single point with band energies (11 atoms, 200 k-points, with a search for the band edges): 31 s on 16 vCPUs (AMD EPYC).", "HSE06+SOC single point (11 atoms, 128 k-points): 71 s on 16 vCPUs (Intel Xeon).", "Together these used 31 vCPU-minutes."]}}